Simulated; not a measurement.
{"subject": "Diffusion of one Mo adatom at a close-packed step of fcc Co(100)", "series": ["Adatoms at a close-packed step of fcc Co(100), in which the adatom changes", "Mo adatoms at a close-packed step of metals' fcc (100) faces, in which the substrate's metal changes"], "substrate": "The cell has Co₈₀ and one adatom, in 10.06 × 11.52 Å at 84°, and is 23.1 Å high. It was cut from the fcc crystal (a = 3.557 Å in RPBE), with close-packed rows along x, and its lowest 40 atoms are held. The slab is the vicinal (9 1 1) face, whose straight steps have no kinks and lie only four or five rows apart. In RPBE the slab's moments of over 0.3 μB are all parallel. The clean slab was relaxed in each semilocal method, also from one random shake, which found nothing lower by over 0.02 eV. No other reconstruction was tried, whatever the real face does.", "method": {"RPBE": "Plane-wave PAW in the DFT code, with a cutoff of 420 eV (the middle of a smooth one), 3 × 3 k-points centred on Γ, Gaussian smearing of 0.15 eV extrapolated to zero, and a dipole correction. Spin is collinear, with a free moment. Each site and saddle is converged to 0.03 eV/Å on DFT's own forces, and each saddle's DFT curvature along its path is negative or nearly zero, unless a doubt says otherwise. Forces had an SCF tolerance of 1e-6 eV an atom, which is looser than the default. Each energy had the default, and the program's search for lower electronic states. In a magnetic slab that search keeps the order of the slab's moments.", "r²SCAN+rVV10": "Converged in the same way at its own lattice constant (-1.5%), with a cutoff of 510 eV. Its points began at RPBE's, and it had no search of its own for other sites or paths.", "search": "The learned potential PET-OMat-S v1.0.0, corrected to this case's 67 RPBE points, proposed the structures. From 18 unlike places it found 4 sites and traced 6 paths between sites, and 1 exchange with one surface atom, of which DFT followed the lowest if it came within about 0.6 eV of the hops. Every energy here is DFT's, but which sites a saddle joins, and the stability of each point in other directions, rest on that corrected potential.", "left_out": "The energies have no zero-point or thermal part, and no spin–orbit coupling. The cell is neutral, and the surface has no defects but those named."}, "known_errors": ["Against 5 measured barriers along steps, r²SCAN+rVV10's median error is 35% (0.27 eV), and against 10 measured Ehrlich–Schwoebel barriers it is 0.15 eV (120% of their mean size), with 0.68 eV the worst. PBEsol's are 39% and 136%, and RPBE's 30% and 98%. Always guessing the median measured value would err by 18% and 0.05 eV (44%), so both miss our marks. It was noticed afterwards that one measured descent probably counts from a trap at the step's brink. Counted so, r²SCAN+rVV10's median error falls to 0.10 eV (85%), which still misses. Real steps have kinks, at which descent can be easier. On flat faces, mostly of metals, r²SCAN+rVV10's barriers have a median error of 26% against 87 measurements, which misses our mark of 20%.", "Against 26 measured adsorption energies of metal atoms, nearly all on metals, r²SCAN+rVV10's median error is 26% (0.53 eV; always guessing the measured median gives 15%), and it binds too strongly in 21. That misses our mark of 10%.", "A harder search from other starts, begun on another potential, was made for 7 random cases of this sort (1 slower one had not ended, and may do worse). It changed none of 27 barriers by over 0.03 eV, and 1 more had a value in only one of the searches. Rearranged structures are only met by chance, and it met one over 0.1 eV below the usual search's lowest in none of those cases.", "In 4 random cases at steps, one more layer with a finer k-mesh and more vacuum changed barriers by a mean of 0.02 eV (4% of their mean size) and at most 0.05 eV, and adsorption energies by a mean of 0.01 eV (1% or less of their mean size) and at most 0.01 eV. It changed one case's Ehrlich–Schwoebel barriers by more, from +0.09 to -0.06 eV by a hop, and from -0.07 to -0.16 by exchange. Wider terraces weren't tried. "], "meanings": "An adsorption energy is from the clean slab and the free atom, and is negative where the atom binds. The terrace's hop runs along the step, between the first and second rows behind the edge's own. A barrier for descending counts from the lowest site at the brink, or from the terrace's if the brink has none. An Ehrlich–Schwoebel barrier is the descent's saddle less that of the terrace's hop. In an exchange the adatom takes the place of an atom of the edge, and pushes it out to the step's foot. Exchange on the terrace and along the foot isn't covered, though on some (100) faces it is the terrace's easier move.", "doubts": ["Some of these results are doubtful; see the notes after them."], "energies_eV": {"barrier for hopping on the terrace": {"RPBE": 0.72, "r²SCAN+rVV10": 0.394}, "barrier for hopping along the step's foot": {"RPBE": 0.271, "r²SCAN+rVV10": 0.329}, "barrier for descending by a hop": {"RPBE": 1.112, "r²SCAN+rVV10": 0.607}, "Ehrlich–Schwoebel barrier, by a hop": {"RPBE": 0.524, "r²SCAN+rVV10": 0.277}, "barrier for descending by exchange": {"RPBE": 0.532, "r²SCAN+rVV10": 0.404}, "Ehrlich–Schwoebel barrier, by exchange": {"RPBE": -0.055, "r²SCAN+rVV10": 0.074}, "energy at the step's foot, from the terrace": {"RPBE": -0.388, "r²SCAN+rVV10": -0.872}, "adsorption energy at the step's foot": {"RPBE": -4.045, "r²SCAN+rVV10": -3.937}}, "not_found": ["The adsorption energy in the rearranged structure isn't given in RPBE, as a structure that it uses has a whole endless row of the surface slid along, which only so small a cell allows."], "rates_per_second": {"about": "At 25, 100, 250 and 400 °C, for crossing one copy of that saddle from the site that its barrier counts from, by transition-state theory with no tunnelling or recrossing. Every method takes RPBE's prefactors, which treat the adatom alone, on a held slab, as a quantum harmonic oscillator. The prefactors haven't been checked against measurements, and an error of 0.1 eV in a barrier changes a rate 49-fold at 25 °C and 5.6-fold at 400 °C.", "hopping on the terrace": {"prefactor": "2.1e12, 2.1e12, 2.1e12, 2.1e12 (from vibrations of 2.9, 2.9 and 5.3 THz at the site, and 4.2 and 5.1 THz across the saddle)", "RPBE": "1.4e0, 4.0e2, 2.5e5, 8.7e6", "r²SCAN+rVV10": "4.7e5, 1.0e7, 3.4e8, 2.4e9"}, "hopping along the step's foot": {"prefactor": "2.8e12, 2.8e12, 2.8e12, 2.8e12 (from vibrations of 2.6, 2.9 and 4.9 THz at the site, and 2.7 and 4.7 THz across the saddle)", "RPBE": "7.5e7, 6.2e8, 6.9e9, 2.6e10", "r²SCAN+rVV10": "7.8e6, 1.0e8, 1.9e9, 9.7e9"}, "descending by a hop": {"prefactor": "3.8e12, 3.7e12, 3.7e12, 3.7e12 (from vibrations of 2.7, 2.9 and 5.3 THz at the site, and 2.8 and 3.9 THz across the saddle)", "RPBE": "6.0e-7, 3.6e-3, 7.2e1, 1.7e4", "r²SCAN+rVV10": "2.1e2, 2.4e4, 5.3e6, 1.1e8"}, "descending by exchange": {"prefactor": "2.1e12, 2.1e12, 2.1e12, 2.1e12 (assumed to be that for hopping on the terrace, so these rates may be tenfold off or more)", "RPBE": "2.2e3, 1.4e5, 1.6e7, 2.2e8", "r²SCAN+rVV10": "3.2e5, 7.5e6, 2.7e8, 2.0e9"}}, "sites_and_saddles_in_RPBE": {"terrace site": {"nearest_neighbours_A": "2 Co at 2.31, 2 Co at 2.33", "distance_beyond_the_edge's_row_A": -3.75, "height_over_the_edge's_row_A": 1.54, "most_displaced_atom_of_the_slab": "Co, by 0.06 Å", "adatom's_Bader_charge_e": 0.32, "adatom's_Hirshfeld_moment_muB_along_the_top_layer's": -0.99, "change_in_the_work_function_eV": -0.41, "atoms_around_the_adatom_A": "Mo 0.00 0.00 0.00; Co 1.29 -1.03 -1.62; Co -1.29 -1.03 -1.62; Co 1.29 1.51 -1.23; Co -1.29 1.51 -1.23; Co 0.00 0.50 -3.14; Co 0.00 -1.97 -3.55; Co 2.51 0.51 -3.18; Co -2.51 0.51 -3.18; Co 0.00 2.99 -2.79"}, "saddle on the terrace": {"energy_over_the_terrace_site_eV": 0.72, "nearest_neighbours_A": "1 Co at 2.14, 1 Co at 2.15", "distance_beyond_the_edge's_row_A": -3.72, "height_over_the_edge's_row_A": 1.55, "most_displaced_atom_of_the_slab": "Co, by 0.22 Å", "adatom's_Bader_charge_e": 0.37, "adatom's_Hirshfeld_moment_muB_along_the_top_layer's": -1.54, "change_in_the_work_function_eV": -0.33, "adatom's_rough_share_of_the_motion_along_the_path": 0.94, "atoms_around_the_adatom_A": "Mo 0.00 0.00 0.00; Co 0.00 -1.19 -1.78; Co 0.00 1.68 -1.33; Co 2.46 1.43 -1.24; Co -2.46 1.45 -1.24; Co -2.47 -1.00 -1.62; Co 2.47 -1.02 -1.62; Co -1.26 0.49 -3.17; Co 1.26 0.48 -3.17; Co 0.00 4.00 -0.97; Co 0.00 -3.56 -2.09"}, "site at the brink": {"energy_over_the_terrace_site_eV": 0.133, "nearest_neighbours_A": "1 Co at 2.31, 1 Co at 2.32, 2 Co at 2.36", "distance_beyond_the_edge's_row_A": -1.25, "height_over_the_edge's_row_A": 1.57, "most_displaced_atom_of_the_slab": "Co, by 0.05 Å", "adatom's_Bader_charge_e": 0.31, "adatom's_Hirshfeld_moment_muB_along_the_top_layer's": -1.18, "change_in_the_work_function_eV": -0.44, "atoms_around_the_adatom_A": "Mo 0.00 0.00 0.00; Co 1.28 -0.99 -1.66; Co -1.28 -0.99 -1.66; Co 1.25 1.48 -1.34; Co -1.26 1.48 -1.34; Co 0.00 0.53 -3.18; Co 0.00 -1.94 -3.60; Co 0.00 3.05 -2.75; Co 2.52 0.53 -3.21; Co -2.53 0.53 -3.21; Co 1.25 -3.43 -2.07; Co -1.26 -3.42 -2.07"}, "saddle of the descent by a hop": {"energy_over_the_terrace_site_eV": 1.244, "nearest_neighbours_A": "2 Co at 2.20", "distance_beyond_the_edge's_row_A": 0.65, "height_over_the_edge's_row_A": 1.63, "most_displaced_atom_of_the_slab": "Co, by 0.07 Å", "adatom's_Bader_charge_e": 0.32, "adatom's_Hirshfeld_moment_muB_along_the_top_layer's": -2.55, "change_in_the_work_function_eV": -0.51, "adatom's_rough_share_of_the_motion_along_the_path": 0.93, "atoms_around_the_adatom_A": "Mo 0.00 0.00 0.00; Co 1.32 -0.37 -1.72; Co -1.32 -0.37 -1.72; Co 0.00 1.20 -3.07; Co -1.26 -2.80 -2.05; Co 1.25 -2.81 -2.05; Co 0.00 -1.36 -3.58; Co 3.74 -0.41 -1.70; Co -3.75 -0.41 -1.70; Co 2.53 1.17 -3.14; Co -2.53 1.17 -3.14"}, "saddle of the descent by exchange": {"energy_over_the_terrace_site_eV": 0.665, "nearest_neighbours_A": "1 Co at 2.20, 1 Co at 2.23, 1 Co at 2.44, 1 Co at 2.56, 1 Co at 2.63", "distance_beyond_the_edge's_row_A": -1.02, "height_over_the_edge's_row_A": 0.99, "most_displaced_atom_of_the_slab": "Co, by 0.93 Å, with its neighbours 1 Mo at 2.23, 1 Co at 2.30, 1 Co at 2.31 Å", "adatom's_Bader_charge_e": 0.35, "adatom's_Hirshfeld_moment_muB_along_the_top_layer's": -1.06, "change_in_the_work_function_eV": -0.15, "adatom's_rough_share_of_the_motion_along_the_path": 0.35, "atoms_around_the_adatom_A": "Mo 0.00 0.00 0.00; Co -0.76 -1.70 -1.18; Co -0.64 2.06 -0.60; Co 1.98 1.19 -0.77; Co 1.90 -1.30 -1.12; Co 0.59 0.19 -2.56; Co -1.81 0.22 -2.56; Co -3.01 1.23 -0.80; Co -3.14 -1.23 -1.14; Co 0.75 2.70 -2.32; Co 0.67 -2.30 -3.06; Co 3.16 0.21 -2.63; Co -1.92 2.78 -2.36"}, "site at the step's foot": {"energy_over_the_terrace_site_eV": -0.388, "nearest_neighbours_A": "4 Co at 2.38, 1 Co at 2.55", "distance_beyond_the_edge's_row_A": 2.58, "height_over_the_edge's_row_A": -0.11, "most_displaced_atom_of_the_slab": "Co, by 0.06 Å", "adatom's_Bader_charge_e": 0.38, "adatom's_Hirshfeld_moment_muB_along_the_top_layer's": -1.05, "change_in_the_work_function_eV": -0.21, "atoms_around_the_adatom_A": "Mo 0.00 0.00 0.00; Co -1.27 1.47 -1.36; Co -1.30 -1.02 -1.71; Co 1.28 1.47 -1.36; Co 1.31 -1.02 -1.71; Co 0.00 -2.53 -0.27; Co 0.00 0.49 -3.28; Co -2.51 -2.58 -0.26; Co 2.51 -2.58 -0.26; Co 0.00 2.97 -2.90; Co 0.00 -1.98 -3.67; Co -2.51 0.49 -3.30; Co 2.52 0.49 -3.30"}, "saddle along the step's foot": {"energy_over_the_terrace_site_eV": -0.117, "nearest_neighbours_A": "1 Co at 2.24, 1 Co at 2.38, 1 Co at 2.43, 1 Co at 2.53", "distance_beyond_the_edge's_row_A": 2.15, "height_over_the_edge's_row_A": 0.14, "most_displaced_atom_of_the_slab": "Co, by 0.27 Å", "adatom's_Bader_charge_e": 0.36, "adatom's_Hirshfeld_moment_muB_along_the_top_layer's": -1.49, "change_in_the_work_function_eV": -0.13, "adatom's_rough_share_of_the_motion_along_the_path": 0.89, "atoms_around_the_adatom_A": "Mo 0.00 0.00 0.00; Co -0.22 -0.56 -2.16; Co 1.08 -2.07 -0.46; Co -0.23 1.85 -1.56; Co -1.46 -2.01 -0.45; Co 2.27 -0.49 -1.81; Co -2.72 -0.50 -1.85; Co 2.24 1.96 -1.54; Co -2.73 1.96 -1.57; Co 1.05 0.98 -3.50; Co -0.23 -3.05 -2.31; Co -1.51 0.97 -3.51; Co 3.55 -2.12 -0.46"}, "rearranged structure": {"energy_over_the_terrace_site_eV": -0.653, "nearest_neighbours_A": "1 Co at 2.51, 1 Co at 2.52, 1 Co at 2.53, 1 Co at 2.55, 2 Co at 2.56, 1 Co at 2.57, 1 Co at 2.60", "distance_beyond_the_edge's_row_A": -5.03, "height_over_the_edge's_row_A": 0.15, "most_displaced_atom_of_the_slab": "Co, by 2.57 Å, with its neighbours 3 Co at 2.36, 1 Co at 2.39, 1 Co at 2.52 Å", "adatom's_Bader_charge_e": 0.43, "adatom's_Hirshfeld_moment_muB_along_the_top_layer's": -0.87, "change_in_the_work_function_eV": -0.06, "atoms_around_the_adatom_A": "Mo 0.00 0.00 0.00; Co -1.24 -0.93 -1.98; Co 0.04 -2.47 -0.47; Co 1.28 -0.92 -1.98; Co -1.24 1.55 -1.59; Co 1.26 1.55 -1.59; Co -2.56 0.05 -0.11; Co 2.56 0.06 -0.10; Co 0.02 2.58 0.31; Co -2.48 -2.39 -0.42; Co 2.51 -2.42 -0.47; Co -2.47 2.51 0.30; Co 2.51 2.51 0.30; Co 0.01 0.60 -3.56; Co -1.21 -3.91 0.92"}}, "clean_surface": {"work_function_eV": {"RPBE": 4.29, "r²SCAN+rVV10": 4.43}, "largest_Hirshfeld_moment_of_an_atom_muB": {"RPBE": 1.94, "r²SCAN+rVV10": 1.98}}, "free_atom": {"moment_muB": {"RPBE": 6.0, "r²SCAN+rVV10": 6.0}}, "notes_on_the_results": {"doubts": ["The search in RPBE ended with a site or path that DFT hadn't converged and that might change a barrier.", "The search met a structure in which the atom has gone beneath the surface, or displaced or reacted with its atoms, and which is 0.27 eV lower in RPBE. So any barriers are those of a metastable adatom, and the barrier to that structure, which wasn't calculated, may be lower."]}, "run_times": ["r²SCAN+rVV10 relaxation of a bulk metal in the DFT code (1 atoms): 13 s on 8 vCPUs (AMD EPYC).", "r²SCAN+rVV10 relaxation of a clean slab (80 atoms): 1,008 s on 16 vCPUs (AMD EPYC).", "RPBE relaxation of a bulk metal in the DFT code (1 atoms): 6 s on 8 vCPUs (AMD EPYC).", "RPBE relaxation of a clean slab, 2 runs (80 atoms): 89 to 420 s each on 16 vCPUs (AMD EPYC, Intel Xeon).", "search for sites and paths on the learned potential PET-OMat-S v1.0.0 (81 atoms): 360 s on 8 vCPUs (AMD EPYC).", "RPBE single points that steer the search in the DFT code, 9 runs (81 atoms): 323 to 1,244 s each on 16 vCPUs (AMD EPYC, AMD EPYC 9755, Intel Xeon).", "search for sites and paths on the learned potential PET-OMat-S v1.0.0, corrected to the DFT points so far, 6 runs (81 atoms): 184 to 541 s each on 8 vCPUs (AMD EPYC, Intel Xeon).", "RPBE points that settle a minimum, and its search for lower states, in the DFT code, 4 runs (81 atoms): 340 to 1,085 s each on 16 vCPUs (AMD EPYC, Intel Xeon).", "RPBE points that settle a saddle, and its search for lower states, in the DFT code, 7 runs (81 atoms): 360 to 2,766 s each on 16 vCPUs (AMD EPYC, Intel Xeon, Intel Xeon 6975P-C).", "RPBE single point of a clean slab, with the search for lower states, in the DFT code (80 atoms): 527 s on 16 vCPUs (Intel Xeon).", "RPBE states of a free atom in the DFT code (1 atoms): 9 s on 8 vCPUs (AMD EPYC).", "RPBE single points for the adatom's vibrations in the DFT code, 6 runs (81 atoms): 531 to 1,353 s each on 16 vCPUs (AMD EPYC, Intel Xeon, Intel Xeon 6975P-C).", "r²SCAN+rVV10 single point of a clean slab, with the search for lower states, in the DFT code (80 atoms): 1,203 s on 16 vCPUs (AMD EPYC 9755).", "r²SCAN+rVV10 states of a free atom in the DFT code (1 atoms): 32 s on 8 vCPUs (AMD EPYC).", "r²SCAN+rVV10 points that settle a minimum, and its search for lower states, in the DFT code, 3 runs (81 atoms): 3,327 to 6,957 s each on 16 vCPUs (AMD EPYC, AMD EPYC 9755, Intel Xeon 6975P-C).", "r²SCAN+rVV10 points that settle a saddle, and its search for lower states, in the DFT code, 3 runs (81 atoms): 137 to 153 s each on one H100.", "r²SCAN+rVV10 points that settle a saddle, and its search for lower states, in the DFT code (81 atoms): 7,341 s on 16 vCPUs (AMD EPYC)."]}